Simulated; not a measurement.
{"material": "amorphous As₃₄Ge₂₆Se₄₀", "family": "selector and phase-change alloys", "design": {"base": "Se", "second": "Ge", "second_percent": 26, "third": "As", "third_percent": 34, "fourth": null, "fourth_percent": 0}, "nominal_atomic_percent": {"As": 34.0, "Ge": 26.0, "Se": 40.0}, "method": "One cell of this glass, which learned potentials quenched from the melt and DFT then relaxed. One cell's values scatter about the glass's. The melts were cooled under a load, which was chosen to bring six trial glasses near their measured densities. So fast a quench leaves more disorder than a real glass has, and the composition may really crystallise or unmix. VASP then calculated the cells in r²SCAN+rVV10 at one k-point, without spin. A cell counts as relaxed if no force is over 0.15 eV/Å. A learned potential proposes how the ions follow a strain or a field, and directions in which it slides are pinned. That can leave one cell's modulus a fifth too high. The moduli are Voigt's averages, an upper bound. Neighbours are counted within 0.4 Å of the sum of their covalent radii but not across four-membered rings, and their means are over the atoms. The mean bond length averages each kind of bond's median. The formation energy is from the elements' crystals and molecules, whose runs had their own cutoff and k-meshes, with no correction. The electrons' responses are plain r²SCAN's. The spectrum is of independent electrons on a finer mesh, with the empty bands raised by HSE06's shift. Tauc's line is fitted where α is 100,000 to 400,000 per cm. The index is at 1550 nm, from that spectrum alone. The index leaves out the defects' absorption, below the Tauc gap or under 0.25 eV in r²SCAN. A nearly gapless cell's index can be a fifth from the others'.", "check_against_measurements": {"summary": "Against measurements on chalcogenide films and glasses, this method's mean error, and its root-mean-square error in a change, were: density 3% low and 4% (32 cases, and 1 with no value); Young's modulus 14% low and 20% (32 cases); index 7% high and 11% (18 cases); dielectric constant κ 4% high and 24% (8 cases, and 2 with no value); Tauc gap 22% low and 29% (27 cases). Over amorphous materials of all sorts, they were 1% high and 2% for 50 bond lengths, and 1% high and 13% for 53 coordination numbers. Between like materials the Tauc gap did no better than predicting no change. There were too few cases to judge dielectric constant κ. No formation energy or thermal conductivity was compared.", "properties": {"density": {"bar": "met", "least_change_taken_as_resolved": "10%"}, "Young's modulus": {"bar": "missed, with an error in a change of 20%, against a bar of 13% and 44% for predicting no change", "least_change_taken_as_resolved": "22%"}, "refractive index": {"bar": "missed, with an error in a change of 11%, against a bar of 3.5% and 22% for predicting no change", "least_change_taken_as_resolved": "13%"}, "mean bond length": {"bar": "missed, with an error in a change of 2.7% among films, against a bar of 2% and 22% for predicting no change", "least_change_taken_as_resolved": "4%"}, "mean coordination number": {"bar": "missed, with an error in a change of 13% (15% among films), against a bar of 10% and 69% for predicting no change", "least_change_taken_as_resolved": "17%"}}, "failed": {"Tauc gap, between like materials": "an error in a change of 29%, against a bar of 9% and 24% for predicting no change"}}, "atoms_in_the_cell": {"As": 34, "Ge": 26, "Se": 40}, "density_g_per_cm3": 4.625, "youngs_modulus_gpa": 23.622, "mean_coordination": 2.82, "mean_bond_length_angstrom": 2.44, "formation_energy_ev_per_atom": -0.06, "refractive_index": 3.183, "tauc_gap_ev": 1.122, "bulk_modulus_gpa": 19.197, "shear_modulus_gpa": 9.121, "hse06_gap_between_levels_at_gamma_ev": 1.08, "failures": ["It gave no response to a field. The electrons didn't reach self-consistency."], "structure_from_the_learned_potential": {"cubic_cell_side_angstrom": 13.943, "positions_angstrom": {"As": [[9.434, 6.508, 11.979], [4.224, 11.132, 3.571], [6.89, 8.063, 2.072], [4.255, 6.266, 10.03], [0.637, 5.325, 9.287], [9.413, 13.638, 3.889], [1.948, 6.946, 10.593], [4.623, 2.734, 12.396], [5.772, 6.448, 12.013], [11.038, 5.198, 8.731], [11.004, 11.948, 8.589], [9.301, 10.148, 11.604], [7.313, 3.749, 5.669], [6.045, 5.056, 7.356], [10.877, 12.105, 2.653], [10.9, 11.922, 12.493], [13.848, 9.799, 8.462], [5.319, 0.238, 3.683], [3.219, 2.557, 5.573], [9.291, 8.72, 8.222], [8.01, 5.806, 2.112], [3.662, 13.313, 8.309], [1.329, 13.771, 7.655], [5.494, 4.629, 13.677], [10.103, 0.123, 9.59], [9.265, 3.711, 9.57], [6.082, 8.467, 13.695], [10.442, 2.837, 11.56], [11.691, 13.305, 6.621], [9.103, 9.198, 1.65], [11.266, 4.934, 12.686], [1.622, 3.115, 9.788], [10.301, 1.291, 7.432], [7.661, 0.003, 9.191]], "Ge": [[0.475, 11.264, 13.662], [1.026, 8.514, 2.515], [1.221, 8.078, 13.9], [7.245, 12.746, 3.078], [11.917, 2.926, 8.333], [4.692, 1.292, 7.074], [5.076, 12.939, 11.747], [9.758, 12.8, 0.584], [1.886, 10.763, 6.178], [9.073, 7.073, 6.362], [6.785, 5.585, 4.179], [10.37, 8.15, 10.389], [3.93, 3.836, 10.258], [11.671, 1.674, 1.869], [7.18, 10.512, 10.215], [12.546, 5.512, 10.667], [8.514, 8.492, 13.322], [9.976, 7.18, 2.724], [3.992, 4.865, 5.93], [1.624, 2.287, 7.421], [13.937, 5.689, 5.911], [3.218, 2.876, 2.377], [3.852, 10.284, 1.12], [7.68, 5.011, 11.082], [12.744, 4.58, 2.483], [2.269, 0.457, 0.152]], "Se": [[9.681, 12.244, 5.823], [7.656, 3.678, 13.098], [7.173, 8.299, 9.284], [6.829, 7.48, 5.699], [7.349, 13.651, 11.576], [9.662, 1.239, 0.711], [12.179, 10.379, 13.816], [12.726, 13.613, 2.603], [12.632, 2.295, 10.57], [2.432, 2.754, 13.393], [6.497, 0.407, 5.844], [13.531, 3.088, 6.449], [13.504, 10.319, 6.081], [3.465, 0.229, 10.542], [5.653, 2.93, 8.712], [4.385, 13.293, 0.061], [1.789, 9.854, 12.315], [5.031, 10.609, 11.231], [13.245, 3.041, 0.703], [1.509, 5.998, 12.743], [3.191, 9.343, 4.797], [7.448, 12.228, 0.731], [5.669, 2.247, 2.476], [13.113, 11.747, 9.733], [4.469, 5.638, 3.721], [2.074, 0.619, 2.457], [12.654, 7.977, 10.877], [2.258, 13.05, 5.538], [9.42, 4.702, 6.143], [10.674, 7.985, 4.872], [2.284, 6.232, 6.78], [7.24, 11.776, 8.244], [0.806, 5.062, 3.633], [1.394, 11.052, 1.924], [11.987, 6.662, 1.578], [11.065, 3.267, 3.546], [0.437, 13.489, 12.853], [2.292, 10.305, 8.479], [6.55, 10.749, 4.172], [3.246, 7.852, 1.474]]}}, "structure_relaxed_by_dft": {"cubic_cell_side_angstrom": 13.97, "positions_angstrom": {"As": [[9.655, 6.989, 12.344], [4.482, 10.998, 3.183], [7.211, 8.142, 2.431], [4.39, 5.963, 9.574], [0.689, 5.477, 9.238], [9.338, 13.87, 3.844], [2.281, 6.925, 10.449], [4.668, 2.676, 12.222], [5.617, 6.545, 11.68], [11.047, 5.44, 8.831], [10.74, 12.118, 8.695], [9.438, 10.557, 11.753], [7.713, 3.532, 5.663], [6.225, 4.738, 7.328], [10.927, 12.246, 2.862], [11.356, 11.669, 12.84], [13.295, 9.927, 7.97], [5.216, 0.223, 3.379], [3.049, 2.52, 5.531], [9.182, 8.794, 8.399], [8.365, 5.898, 2.238], [3.464, 13.257, 8.281], [1.198, 13.779, 7.52], [5.242, 4.755, 13.431], [9.875, 0.159, 9.897], [9.148, 4.19, 9.813], [6.394, 8.2, 0.109], [10.376, 3.242, 11.776], [11.323, 13.611, 6.77], [9.361, 9.388, 1.99], [11.418, 5.297, 12.833], [1.482, 3.173, 9.718], [10.001, 1.52, 7.816], [7.472, 13.678, 9.23]], "Ge": [[0.545, 11.046, 0.146], [1.457, 8.699, 3.102], [1.179, 7.698, 0.01], [7.271, 12.8, 2.997], [11.783, 3.103, 8.514], [4.497, 1.137, 6.931], [4.67, 12.697, 11.602], [9.985, 12.725, 0.648], [1.721, 10.866, 5.938], [9.165, 7.069, 6.572], [7.07, 5.394, 4.223], [10.439, 8.551, 10.597], [3.894, 3.63, 10.056], [11.746, 1.683, 1.757], [6.871, 10.303, 10.582], [12.636, 5.85, 10.698], [8.662, 9.014, 13.614], [10.246, 7.297, 2.952], [4.137, 4.689, 5.875], [1.454, 2.306, 7.391], [0.132, 5.691, 5.731], [3.337, 3.008, 1.853], [4.343, 9.83, 0.718], [7.873, 5.554, 11.471], [12.853, 4.528, 2.512], [2.248, 0.278, 0.151]], "Se": [[9.342, 12.593, 5.885], [7.553, 3.927, 13.212], [7.077, 8.128, 9.263], [6.881, 7.206, 5.842], [6.949, 13.431, 11.578], [9.849, 1.137, 0.469], [12.323, 10.096, 0.398], [12.797, 13.752, 2.703], [12.482, 2.49, 10.763], [2.445, 2.519, 13.191], [6.335, 0.553, 5.571], [13.324, 3.129, 6.559], [13.363, 10.714, 5.591], [3.208, 0.233, 10.481], [5.619, 2.582, 8.601], [4.239, 12.983, 13.945], [1.793, 9.709, 12.644], [4.395, 10.553, 10.71], [13.265, 3.125, 0.596], [2.244, 5.902, 12.604], [3.363, 9.471, 4.725], [7.644, 12.163, 0.69], [5.715, 2.093, 1.986], [12.979, 11.804, 9.525], [4.737, 5.427, 3.685], [2.008, 0.907, 2.372], [12.804, 8.302, 10.744], [2.276, 13.144, 5.412], [9.731, 4.761, 6.118], [10.585, 8.289, 5.114], [2.4, 6.121, 6.683], [7.349, 11.445, 8.432], [0.944, 4.597, 3.685], [1.472, 11.146, 2.318], [12.373, 6.802, 2.002], [11.032, 3.275, 3.399], [0.35, 13.221, 13.106], [1.737, 10.038, 8.184], [6.713, 10.828, 4.206], [3.203, 7.739, 1.582]]}}, "run_times": ["melt and quench on a learned NEP in LAMMPS, and an anneal on PET-MAD-S 1.6, 6 runs (100 atoms): 877 to 1,226 s each on 4 vCPUs (AMD EPYC, Intel Xeon).", "r²SCAN+rVV10 relaxation in VASP, 6 runs (100 atoms): 524 to 2,049 s each on 16 vCPUs (AMD EPYC, Intel Xeon).", "r²SCAN response to a field in VASP, 3 runs (100 atoms): 1,095 to 2,165 s each on 16 vCPUs (AMD EPYC, Intel Xeon).", "r²SCAN+rVV10 force constants in VASP, 3 runs (100 atoms): 370 to 530 s each on 16 vCPUs (AMD EPYC, Intel Xeon).", "r²SCAN+rVV10 elastic constants in VASP, 6 runs (100 atoms): 764 to 1,286 s each on 16 vCPUs (AMD EPYC).", "HSE06 levels in VASP, 4 runs (100 atoms): 162 to 527 s each on 16 vCPUs (AMD EPYC).", "r²SCAN optical spectrum in VASP, 4 runs (100 atoms): 494 to 1,109 s each on 16 vCPUs (AMD EPYC, Intel Xeon).", "r²SCAN response to a field in VASP, with no result: 10,041 s on 16 vCPUs (AMD EPYC)."]}